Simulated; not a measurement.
{"title": "PH₃(g) → PH₂* + H*, at the two atoms of one dimer (bare Ge and bare Ge) on Si(001)-2×1, with its top layer of Ge", "sort": "dissociative adsorption", "process": "epitaxy on Si from the vapour, or its doping, pretreatment or contamination", "equation": "PH₃(g) → PH₂* + H*", "surface": "Si(001)-2×1, with its top layer of Ge: rows of dimers, eight to a cell. It is clean. The site is the two atoms of one dimer (Ge and Ge), which are bare. In the equation, * marks a group on the surface.", "molecules": ["phosphine"], "series": [{"series": "dissociative adsorption, as the top layers change (reaction: PH₃(g) → PH₂* + H*; crystal: Si; face: (001)-2×1; cover of the other sites: none; site: the two atoms of one dimer)", "what_changes": "the top layers", "here": "with its top layer of Ge, at the two atoms of one dimer (bare Ge and bare Ge)"}, {"series": "dissociative adsorption, as the reaction changes (crystal: Si; face: (001)-2×1; cover of the other sites: none; top layers: with its top layer of Ge; at the two atoms of one dimer (bare Ge and bare Ge))", "what_changes": "the reaction", "here": "PH₃(g) → PH₂* + H*"}], "method": {"slab": "The slab has 7 atomic layers, and was built at the bulk's r²SCAN+rVV10 lattice constants. Its lowest two layers are held, as is the underside's ending of H. The top's reconstruction and cover were chosen, and weren't tested against others. For this record DFT relaxed all but the 64 held atoms of the slab's 144 (Ge₁₆Si₉₆H₃₂), in a periodic cell of 15.37 by 15.37 Å at 90° (2.36 nm²) that is 25 Å high.", "dft": "Plane-wave PAW DFT in our DFT code, with a cutoff of 510 eV (around which the plane waves fade out), the single k-point (0.25, 0.25), Gaussian smearing of 0.02 eV and a dipole correction. Each gas is one molecule in a box, at the same cutoff. Structures were converged on r²SCAN+rVV10's own forces, to 0.03 eV/Å unless a doubt says otherwise, by our optimiser, in which a learned potential only chooses the next point. Each energy is then a single point with a search for lower electronic states, magnetic ones included. The values in HSE06-D3(BJ), rev-vdW-DF2 and RPBE are such single points on r²SCAN+rVV10's structures, and not those methods' own minima or saddles. RPBE has no dispersion term, so can put a state that dispersion binds, as it does a large adsorbed molecule, far too high.", "search": "Paths were searched with the potential PET-MAD (PET-MAD-S 1.6, learned from r²SCAN without spin), with D3(BJ) added. From 2 choices of reacting atoms it relaxed 212 poses with the bonds half made, tried to climb from 22 of them to saddles, and drove the bonds from 20 other starts, and found 40 paths, repeats included. Some of those tries were on this slab with its other bare atoms of group IV capped by H, since the potential can let them catch the fragments. A saddle from there was only a first guess on the bare slab. 3 of the lowest paths were then tried in DFT. The record gives one that runs downhill from the gas if there is one, and otherwise the lowest, preferring those without side reactions. Each saddle has a negative curvature in DFT, and was followed down on both sides. A lower path, or another reaction altogether, may exist. Any barrier between the gas and the path's start wasn't searched for in DFT.", "zero_point_terms": "They are harmonic, from the vibrations of 10 atoms at and around the reacting bonds, with all the others held. Each is for r²SCAN+rVV10's own states, and needn't suit a method whose value is between others.", "warnings": "The optimiser's points go through the program's interface for dynamics, which can warn of a trajectory's energy whenever the search jumps to an unrelated structure. A real change of electronic state at a given structure shows against its single point, and is then listed as a doubt."}, "known_errors": ["This sort of step missed our check against measurements. Against 3 measured activation energies of hydrides' and HCl's sticking on Si(001) and Ge(001), with zero-point terms added and the lowest of our mechanisms for each, r²SCAN+rVV10 was off by 0.33 eV on average (98% of their mean size), and too low in each. On the same structures the error was 0.26 eV (77%) in HSE06-D3(BJ), 0.21 eV (62%) in rev-vdW-DF2, 0.19 eV (57%) in RPBE. An apparent activation energy of sticking is only a rough measure of the saddle's energy from the gas.", "In 94 random steps of this kind, a second search with two to four times the tries found a path more than 0.1 eV lower, or one with no barrier, in 6, where barriers averaged 1.0 eV. Six slower ones hadn't ended, and neither search can find a mechanism that wasn't among its routes.", "On our structures, mostly of non-metals, VASP's single points repeated 133 of r²SCAN+rVV10's barriers to 0.008 eV on average (1% of their mean size), and 159 reaction energies to 0.012 eV (1%). A finer k-mesh moved such values by under 0.01 eV on average (under 1%), and by 0.17 eV at most.", "Energies are electronic ones, extrapolated to no smearing, with no zero-point, thermal or entropy terms and no spin–orbit coupling. They hold for this slab and coverage, and the slab's size wasn't varied for this case."], "reacting_bonds": {"site_and_mechanism": "PH₂ goes to a surface Ge atom and H to the other", "bonds_to_form": ["P145–Ge11", "H146–Ge12"], "bonds_to_break": ["P145–H146"]}, "outcome": "One saddle was found on the path.", "values": [{"quantity": "barrier", "definition": "The energy of the saddle less that of the path's start.", "eV": {"r²SCAN+rVV10": 0.9, "HSE06-D3(BJ)": 1.02, "rev-vdW-DF2": 0.91, "RPBE": 0.89}, "agreement": "The slab's 3 methods with dispersion span 0.12 eV, or 13% of r²SCAN+rVV10's value.", "zero_point_term_to_add_eV": {"r²SCAN+rVV10": -0.1}}, {"quantity": "saddle's energy from the gas", "definition": "The energy of the saddle less that of the reactants apart. It's negative where the saddle lies below the gas's level.", "eV": {"r²SCAN+rVV10": -0.19, "HSE06-D3(BJ)": -0.17, "rev-vdW-DF2": 0.02, "RPBE": 0.45}, "agreement": "The slab's 3 methods with dispersion lie on both sides of zero, and span 0.21 eV, or 111% of r²SCAN+rVV10's value. RPBE, without dispersion, has the opposite sign to r²SCAN+rVV10.", "zero_point_term_to_add_eV": {"r²SCAN+rVV10": -0.02}}, {"quantity": "reverse barrier", "definition": "The energy of the saddle less that of the path's end.", "eV": {"r²SCAN+rVV10": 1.42, "HSE06-D3(BJ)": 1.5, "rev-vdW-DF2": 1.31, "RPBE": 1.34}, "agreement": "The slab's 3 methods with dispersion span 0.19 eV, or 13% of r²SCAN+rVV10's value.", "zero_point_term_to_add_eV": {"r²SCAN+rVV10": -0.06}}, {"quantity": "adsorption energy", "definition": "The energy of the path's start less that of the reactants apart. It's negative where the gas binds. In that state Ge11–P145 formed already, though none of the step's bonds has parted. Only places near the reacting sites were searched.", "eV": {"r²SCAN+rVV10": -1.08, "HSE06-D3(BJ)": -1.19, "rev-vdW-DF2": -0.89, "RPBE": -0.43}, "agreement": "The slab's 3 methods with dispersion agree on the sign, and span 0.30 eV, or 28% of r²SCAN+rVV10's value. RPBE, without dispersion, has the same sign as r²SCAN+rVV10.", "zero_point_term_to_add_eV": {"r²SCAN+rVV10": 0.09}}, {"quantity": "reaction energy", "definition": "The energy of the path's end less that of the reactants apart. It's negative where the step releases energy. The product is the minimum in which this path ends, and may not be the lowest.", "eV": {"r²SCAN+rVV10": -1.6, "HSE06-D3(BJ)": -1.67, "rev-vdW-DF2": -1.29, "RPBE": -0.88}, "agreement": "The slab's 3 methods with dispersion agree on the sign, and span 0.38 eV, or 24% of r²SCAN+rVV10's value. RPBE, without dispersion, has the same sign as r²SCAN+rVV10.", "zero_point_term_to_add_eV": {"r²SCAN+rVV10": 0.04}}], "rate_constants": {"about": "log₁₀ of rates in s⁻¹ over one saddle at one site, by harmonic transition-state theory. Each takes its method's energies, and r²SCAN+rVV10's quantum vibrations of the atoms that the zero-point terms cover, with those under 50 cm⁻¹ raised to that. The spread is that of the methods with dispersion. It isn't the whole error, since tunnelling, other paths, anharmonic motion and the other atoms' entropy are left out. None is given where a barrier is too low for the theory, or from a molecule that the method binds by under 3kT. They haven't been checked against measurements, and aren't rates of growth or etching.", "tables": [{"of": "From the gas over the saddle. It's for a free site and an ideal gas at 1 Torr, and holds while adsorbed molecules mostly desorb again. None is given where they would mostly fill the site.", "rates": [{"celsius": 400, "log10_per_second": {"r²SCAN+rVV10": 3.4, "HSE06-D3(BJ)": 3.3, "rev-vdW-DF2": 1.9, "RPBE": -1.4}, "spread_in_decades": 1.5}, {"celsius": 600, "log10_per_second": {"r²SCAN+rVV10": 3.2, "HSE06-D3(BJ)": 3.1, "rev-vdW-DF2": 2.0, "RPBE": -0.5}, "spread_in_decades": 1.2}, {"celsius": 800, "log10_per_second": {"r²SCAN+rVV10": 3.1, "HSE06-D3(BJ)": 3.0, "rev-vdW-DF2": 2.2, "RPBE": 0.1}, "spread_in_decades": 0.9}, {"celsius": 1000, "log10_per_second": {"r²SCAN+rVV10": 3.1, "HSE06-D3(BJ)": 3.0, "rev-vdW-DF2": 2.3, "RPBE": 0.5}, "spread_in_decades": 0.8}]}, {"of": "From the path's start over the saddle. The molecule can desorb instead, so this doesn't rank gases by how readily they react.", "rates": [{"celsius": 400, "log10_per_second": {"r²SCAN+rVV10": 6.2, "HSE06-D3(BJ)": 5.3, "rev-vdW-DF2": 6.2, "RPBE": 6.3}, "spread_in_decades": 0.9}, {"celsius": 600, "log10_per_second": {"r²SCAN+rVV10": 7.6, "HSE06-D3(BJ)": 6.9, "rev-vdW-DF2": 7.6, "RPBE": 7.7}, "spread_in_decades": 0.7}, {"celsius": 800, "log10_per_second": {"r²SCAN+rVV10": 8.5, "HSE06-D3(BJ)": 8.0, "rev-vdW-DF2": 8.5, "RPBE": 8.6}, "spread_in_decades": 0.5}, {"celsius": 1000, "log10_per_second": {"r²SCAN+rVV10": 9.1, "HSE06-D3(BJ)": 8.7, "rev-vdW-DF2": 9.1, "RPBE": 9.2}, "spread_in_decades": 0.4}]}, {"of": "Backwards from the path's end over the saddle.", "rates": [{"celsius": 400, "log10_per_second": {"r²SCAN+rVV10": 2.4, "HSE06-D3(BJ)": 1.8, "rev-vdW-DF2": 3.2, "RPBE": 3.0}, "spread_in_decades": 1.4}, {"celsius": 600, "log10_per_second": {"r²SCAN+rVV10": 4.8, "HSE06-D3(BJ)": 4.3, "rev-vdW-DF2": 5.4, "RPBE": 5.3}, "spread_in_decades": 1.1}, {"celsius": 800, "log10_per_second": {"r²SCAN+rVV10": 6.3, "HSE06-D3(BJ)": 5.9, "rev-vdW-DF2": 6.8, "RPBE": 6.7}, "spread_in_decades": 0.9}, {"celsius": 1000, "log10_per_second": {"r²SCAN+rVV10": 7.3, "HSE06-D3(BJ)": 7.0, "rev-vdW-DF2": 7.7, "RPBE": 7.6}, "spread_in_decades": 0.7}]}]}, "notes": ["HSE06-D3(BJ)'s values are less sure, since the program warned of the saddle (dispersion reference change)."], "states": {"about": "All of these are r²SCAN+rVV10's, unless a key names another method. An atom's number is its place in the cell, and a bonded neighbour is any atom within about 1.3 times the sum of the covalent radii, which at a saddle can be a mere contact. Energies count from the surface before the step, with any arriving gas far away. An imaginary wavenumber is from DFT's curvature along a direction that the optimiser's model gave, so its size is a lower limit. Stiff vibrations are the harmonic ones above 1300 cm⁻¹, of the atoms around the reacting bonds alone. Bader's charges are left out where their basins were doubtful, and on a slab with covalent bonds between like atoms, where their signs can mislead. Löwdin's are on another scale, and are too positive by the electrons that their orbitals miss, as their mean shows. A slab's gap and edges are those of the whole thin slab at its k-points, surface states and underside included, so they aren't the material's own. Those points omit Γ, so they can overstate even the slab's gap, and serve only to compare states. Where a molecule has no bound empty level, its LUMO is a state of its box. The dipole is the whole cell's, and is positive where its positive end is on top.", "in_order": [{"state": "the surface before the step", "is": "a minimum", "bonded_neighbours_Å": {"Ge11": "Si23 2.37, Si27 2.37, Ge12 2.52", "Ge12": "Si24 2.45, Si28 2.46, Ge11 2.52"}, "loewdin_charges_e": {"Ge11": 0.19, "Ge12": -0.14, "mean of all atoms": 0.04}, "gap_eV": {"r²SCAN+rVV10": 0.88, "HSE06-D3(BJ)": 1.3}, "band_edges_from_the_vacuum_eV": {"r²SCAN+rVV10": {"highest_filled": -5.35, "lowest_empty": -4.47}, "HSE06-D3(BJ)": {"highest_filled": -5.51, "lowest_empty": -4.21}}, "dipole_e_Å": -0.07}, {"state": "the arriving gas", "is": "a molecule of PH₃", "lengths_Å": {"P145–H146": 1.42}, "stiff_vibrations_per_cm": [2395, 2403, 2405], "bonded_neighbours_Å": {"P145": "H146 1.42, H147 1.42, H148 1.42", "H146": "P145 1.42"}, "loewdin_charges_e": {"P145": 0.06, "H146": 0.04, "mean of all atoms": 0.05}, "homo_lumo_gap_eV": {"r²SCAN+rVV10": 6.77, "HSE06-D3(BJ)": 6.92}}, {"state": "the path's start", "is": "a minimum", "energy_eV": -1.08, "lengths_Å": {"P145–Ge11": 2.38, "H146–Ge12": 4.25, "P145–H146": 1.41}, "stiff_vibrations_per_cm": [2356, 2457, 2471], "bonded_neighbours_Å": {"Ge11": "P145 2.38, Si23 2.40, Si27 2.40, Ge12 2.57", "Ge12": "Si28 2.46, Si24 2.46, Ge11 2.57", "P145": "H148 1.41, H146 1.41, H147 1.42, Ge11 2.38", "H146": "P145 1.41"}, "loewdin_charges_e": {"Ge11": 0.01, "Ge12": -0.19, "P145": 0.45, "H146": 0.08, "mean of all atoms": 0.04}, "gap_eV": {"r²SCAN+rVV10": 0.88, "HSE06-D3(BJ)": 1.29}, "dipole_e_Å": 0.41}, {"state": "the saddle", "is": "a saddle", "energy_eV": -0.19, "lengths_Å": {"P145–Ge11": 2.35, "H146–Ge12": 1.94, "P145–H146": 1.64}, "angles_deg": {"H146–P145–Ge11": 85, "P145–H146–Ge12": 120}, "imaginary_wavenumber_per_cm": 900, "stiff_vibrations_per_cm": [2309, 2439], "bonded_neighbours_Å": {"Ge11": "P145 2.35, Si23 2.38, Si27 2.38, Ge12 2.53", "Ge12": "H146 1.94, Si28 2.41, Si24 2.41, Ge11 2.53", "P145": "H148 1.41, H147 1.43, H146 1.64, Ge11 2.35", "H146": "P145 1.64, Ge12 1.94"}, "loewdin_charges_e": {"Ge11": 0.0, "Ge12": -0.15, "P145": 0.24, "H146": 0.06, "mean of all atoms": 0.04}, "gap_eV": {"r²SCAN+rVV10": 0.9, "HSE06-D3(BJ)": 1.27}, "dipole_e_Å": 0.23}, {"state": "the path's end", "is": "a minimum", "energy_eV": -1.6, "lengths_Å": {"P145–Ge11": 2.34, "H146–Ge12": 1.53, "P145–H146": 3.93}, "stiff_vibrations_per_cm": [2068, 2339, 2360], "bonded_neighbours_Å": {"Ge11": "P145 2.34, Si23 2.39, Si27 2.40, Ge12 2.50", "Ge12": "H146 1.53, Si28 2.39, Si24 2.39, Ge11 2.50", "P145": "H148 1.42, H147 1.43, Ge11 2.34", "H146": "Ge12 1.53"}, "loewdin_charges_e": {"Ge11": 0.06, "Ge12": 0.06, "P145": 0.01, "H146": -0.01, "mean of all atoms": 0.04}, "gap_eV": {"r²SCAN+rVV10": 0.9, "HSE06-D3(BJ)": 1.31}, "dipole_e_Å": -0.09}]}, "structures": {"about": "Positions in Å of the reacting groups and the atoms that hold them, with the vacuum along +z. The slab is periodic in its plane, so two bonded atoms may be printed a cell apart. The minima and saddles are r²SCAN+rVV10's.", "the path's start": "Ge11 8.50 7.69 14.79; Ge12 10.98 7.69 15.43; Si23 7.79 5.65 13.76; Si24 11.44 5.91 13.80; Si27 7.78 9.73 13.76; Si28 11.44 9.47 13.80; P145 7.32 7.65 16.86; H146 7.58 6.55 17.70; H147 5.91 7.64 16.78; H148 7.54 8.73 17.74", "the saddle": "Ge11 8.36 7.68 14.82; Ge12 10.86 7.69 15.18; Si23 7.77 5.62 13.78; Si24 11.45 5.83 13.76; Si27 7.77 9.74 13.79; Si28 11.46 9.55 13.78; P145 8.47 7.60 17.16; H146 10.08 7.38 16.94; H147 7.38 7.15 17.96; H148 8.51 8.95 17.54", "the path's end": "Ge11 8.27 7.69 15.00; Ge12 10.77 7.69 15.03; Si23 7.79 5.68 13.79; Si24 11.44 5.80 13.74; Si27 7.78 9.70 13.79; Si28 11.44 9.58 13.74; P145 7.52 7.54 17.21; H146 11.38 7.69 16.44; H147 6.15 7.49 16.82; H148 7.49 8.95 17.38"}, "run_times": ["relaxations with the learned potential PET-MAD and D3(BJ) (144 atoms): 23 s on 8 vCPUs (Intel Xeon).", "r²SCAN+rVV10 relaxation in our DFT code, with the learned potential PET-MAD choosing the steps, 3 runs (144 to 148 atoms): 36 to 64 s each on 16 vCPUs (AMD EPYC).", "r²SCAN+rVV10 single point in our DFT code, with a search for lower electronic states, 6 runs (144 to 148 atoms): 71 to 137 s each on 16 vCPUs (AMD EPYC).", "search for the step's paths with the learned potential PET-MAD and D3(BJ), 2 runs (148 to 162 atoms): 1,332 to 2,014 s each on 16 vCPUs (AMD EPYC, Intel Xeon).", "r²SCAN+rVV10 relaxation of a molecule in our DFT code, with the learned potential PET-MAD choosing the steps, 2 runs (4 atoms): 12 to 22 s each on 8 vCPUs (AMD EPYC).", "r²SCAN+rVV10 single point of a molecule in our DFT code, with a search for lower electronic states (4 atoms): 16 s on 8 vCPUs (AMD EPYC).", "r²SCAN+rVV10 search for saddles and their ends in our DFT code, with the learned potential PET-MAD choosing the steps (148 atoms): 983 s on 16 vCPUs (AMD EPYC).", "rev-vdW-DF2 single point of a molecule in our DFT code, with a search for lower electronic states (4 atoms): 9 s on 8 vCPUs (AMD EPYC).", "RPBE single point of a molecule in our DFT code, with a search for lower electronic states (4 atoms): 6 s on 8 vCPUs (AMD EPYC).", "HSE06-D3(BJ) single point of a molecule in our DFT code, with a search for lower electronic states (4 atoms): 10 s on 8 vCPUs (AMD EPYC).", "rev-vdW-DF2 single point in our DFT code, with a search for lower electronic states (144 atoms): 67 s on 16 vCPUs (AMD EPYC).", "RPBE single point in our DFT code, with a search for lower electronic states (144 atoms): 51 s on 16 vCPUs (AMD EPYC).", "HSE06-D3(BJ) single point in our DFT code, with a search for lower electronic states (144 atoms): 26 s on one H200.", "rev-vdW-DF2 single points on 3 structures in our DFT code, with a search for lower electronic states (148 atoms): 206 s on 16 vCPUs (AMD EPYC).", "RPBE single points on 3 structures in our DFT code, with a search for lower electronic states (148 atoms): 162 s on 16 vCPUs (AMD EPYC).", "HSE06-D3(BJ) single points on 3 structures in our DFT code, with a search for lower electronic states (148 atoms): 75 s on one H200.", "r²SCAN+rVV10 force constants by finite differences in our DFT code, 4 runs (144 to 148 atoms): 358 to 942 s each on 16 vCPUs (AMD EPYC).", "r²SCAN+rVV10 force constants by finite differences in our DFT code (4 atoms): 36 s on 8 vCPUs (AMD EPYC)."]}